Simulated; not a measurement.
{"formula": "Y4Ir2Cu", "space_group": "R-3m", "property": "orbital make-up of the electronic states", "method": {"name": "r²SCAN, with Löwdin's projections of the states", "program": "our DFT code", "known_error": "In our tests on 61 crystals, our DFT code and VASP agreed within 0.05 eV on a centre and 1 point on a share nine times in ten, but another choice of orbitals often changes a share by 10 to 60% of itself, and typically moves a centre by 0.1 eV, or by 0.3 for an early metal's d and 0.7 for a metal's p."}, "notes": ["Our DFT code projects the states on free atoms' orbitals, made orthogonal by Löwdin's method, and our own script averages over energy, so counts and shares are approximate.", "A shell's centre is the mean energy of the middle 80% of its filled states, over all its element's atoms, and its marks are the means around their 10% and 90% points. Its count includes its share of the bonds, so a formally empty shell has one too.", "Energies are from the Fermi level, and states are counted down to −12 eV, or −17 for Y 4d. A shell may have gaps between its marks, so its centre is a mean and needn't be a level. Weight in a distant band can pull a mark far out, and the centre too.", "Densities of states are of both spins, and are converged to about 5%, except beside narrow peaks and in dips. Those at the Fermi level are averaged over about 0.1 eV, so beside a steep edge they take in its tail.", "The rest of the states lies in shells that aren't named, such as most elements' outer s, or in no orbital, as between the atoms. Most metals' empty p shells aren't projected on, so their neighbours' counts and shares take in part of that weight.", "The d shell of Y is wide enough to take in part of the neighbours' states, so its weight in the filled states and at the Fermi level can be too high.", "These states are calculated without spin–orbit coupling, which would split Ir 5d."], "structure": {"cell": {"a": 4.832, "c": 23.518}, "sites": [["Y", "6c", 0, 0, 0.1267], ["Y", "6c", 0, 0, 0.377], ["Ir", "6c", 0, 0, 0.2511], ["Cu", "3a", 0, 0, 0]], "relaxed_in": "r²SCAN", "starting_structure": "a calculated one from the Alexandria database"}, "values": {"filled_shells": {"Y 4d": {"electrons_per_atom": 2.1, "centre_eV": -2.33, "lower_mark_eV": -4.2, "upper_mark_eV": -0.3}, "Ir 5d": {"electrons_per_atom": 8.1, "centre_eV": -2.67, "lower_mark_eV": -3.4, "upper_mark_eV": -2.0}, "Cu 3d": {"electrons_per_atom": 9.7, "centre_eV": -3.24, "lower_mark_eV": -3.8, "upper_mark_eV": -2.5}}, "states_at_the_fermi_level_per_eV_per_atom": 0.67, "mean_states_per_eV_per_atom_in_ranges_from_the_fermi_level": {"−1.5 to 0 eV": 0.45, "−0.3 to 0 eV": 0.62, "0 to 0.3 eV": 0.67, "0 to 1.5 eV": 0.7}, "shares_at_the_fermi_level_percent": {"Y 4d": 63, "Ir 5d": 8, "Cu 3d": 3, "the rest": 27}, "states_at_the_fermi_level_per_eV_per_atom_of_its_element": {"Y 4d": 0.73, "Ir 5d": 0.19, "Cu 3d": 0.12}}, "ground_state": {"method": "r²SCAN", "program": "our DFT code", "energy_above_hull_meV_per_atom": 17, "magnetic_order": "none"}, "notes_on_the_results": {"notes": ["Within 1.5 eV of the Fermi level the density of states, per eV and atom and averaged over about 0.1 eV, is highest (1.11) at the upper end of that range. Within 1.5 eV of the Fermi level it is lowest (0.25) at −0.80 eV."]}, "run_times": {"this_property": ["Our DFT code, r²SCAN single point with density of states (7 atoms, 9×9×9 k-mesh, 16×16×16 k-mesh for the density of states): 23 s on 16 vCPUs (AMD EPYC)."]}}